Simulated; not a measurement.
{"fragment": "BI2", "formula": "BI2", "face": "Mo(111)", "about": "Part of a network of reactions for the thermal atomic layer deposition of Mo on itself. The slab was cut from the crystal at rev-vdW-DF2's lattice (a = 3.149 Å), and is 9.7 Å thick, with its lowest 50% of atoms held. In rev-vdW-DF2 its surface energy is 8% above that of the lowest face that was tried, (110). In rev-vdW-DF2's tests of this slab with Cl, CO and an adatom, a finer k-mesh than the energies' moved an energy of adsorption by up to 0.03 eV (1.5%), a wider cell (where the site was the same) by 0.010 eV (0.6%), and more held layers by 0.06 eV (3.7%), where the percentages are of those energies' mean size.", "method": "Plane-wave PAW DFT. rev-vdW-DF2 made the structures and vibrations, from starts that learned potentials proposed, and r²SCAN+rVV10, optB88-vdW and RPBE are single points on those structures. optB88-vdW is close kin to rev-vdW-DF2, so their agreement shows little, and RPBE has no dispersion, so it binds large fragments too weakly. A star marks what is adsorbed. Each fragment is alone in its cell on a clean face, where a film that grows is crowded and rough. Energies are electronic, with no zero-point energy unless they say so. The slab is Mo84, with its lowest 42 atoms held, in a cell of 1.20 nm² by 25 Å, with a dipole correction. Its k-mesh is 2×2 shifted for structures and 3×3 shifted for energies, which are extrapolated from a Gaussian smearing of 0.2 eV. Each energy had a search for lower electronic states. rev-vdW-DF2's also tested for a magnet, and the other methods have spin only where it found one. Free molecules and solids were relaxed in rev-vdW-DF2 too, in cells and meshes of their own, and each method has one cutoff for them and the slab. Atoms count as bonded within 1.22 times the sum of their covalent radii plus 0.1 Å, and hollows of different stacking aren't told apart. Wavenumbers are with the slab held still, so by the reduced mass the stretch of a bond to one of its atoms is too low, by up to about half where that atom is much the lighter.", "search": "The learned potential PET-MAD relaxed 112 starts, which were made by docking it at random sites. Another learned potential relaxed 144 more starts. DFT relaxed 2 of the proposed structures.", "known_errors": ["Against 9 binding energies of H, O and small molecules on Ru, Rh and Ir, derived from measurements, the mean absolute error was 0.33 eV (29% of the mean size) in rev-vdW-DF2, 0.49 (43%) in r²SCAN+rVV10, 0.33 (29%) in optB88-vdW and 0.29 (25%) in RPBE. In rev-vdW-DF2, all of them were too strong. RPBE's error is mostly that of NH₃ and two alkanes, which it binds too weakly or not at all. In rev-vdW-DF2, 7 differences between them of over 0.2 eV (0.61 on average) were 25% off, and 100% had the right sign. So rev-vdW-DF2 missed our pass mark (0.2 eV and 25%, with differences under 50% off and 85% right in sign). Trends between faces are barely tested. No measured case had a halogen, a precursor or a large ligand, or was on Mo or a compound.", "A random 75 early fragments were searched again, about three times as hard and from another seed. In rev-vdW-DF2 that found a state over 0.1 eV lower (3% of a mean formation energy) in 6 of them, by at most 0.8 eV. The larger ones among them had had about 50 to 65 starts on PET-MAD, where later ones have 112."], "first_starts_that_became_something_else_on_PET-MAD": {"B* + 2 I*": 110, "BI* + I*": 2}, "outcome": "No minimum was found in which it stays whole. In rev-vdW-DF2 the lowest of its starts relaxed to B* + 2 I*.", "run_times": ["a search for a fragment's poses with the learned potential PET-MAD (87 atoms): 363 s on 16 vCPUs (AMD EPYC).", "relaxations with a learned potential, and not DFT (87 atoms): 30 s on one shared H100.", "rev-vdW-DF2 relaxation of a slab, 3 runs (84 to 87 atoms): 71 to 524 s each on 16 vCPUs (AMD EPYC, Intel Xeon).", "rev-vdW-DF2 single point on a slab, with a search for lower electronic states, 2 runs (84 atoms): 55 to 929 s each on 16 vCPUs (AMD EPYC, Intel Xeon).", "r²SCAN+rVV10 single point on a slab, with a search for lower electronic states (84 atoms): 183 s on 16 vCPUs (AMD EPYC).", "optB88-vdW single point on a slab, with a search for lower electronic states (84 atoms): 81 s on 16 vCPUs (Intel Xeon).", "RPBE single point on a slab, with a search for lower electronic states (84 atoms): 168 s on 16 vCPUs (Intel Xeon)."]}